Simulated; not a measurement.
{"formula": "RbBiIF3", "space_group": "C2/m", "property": "spin–orbit splittings at the band edges", "method": {"name": "r²SCAN with spin–orbit coupling", "program": "dft", "known_error": "In our tests on 11 semiconductors with no atom heavier than tellurium, r²SCAN's split-off energies were typically 5% under the measured ones (in Carrier and Wei, arXiv:cond-mat/0403409), while its gaps are usually too narrow, and its spin splittings have had only one test against measurement (Sakano et al., arXiv:1205.3005)."}, "notes": ["The bands, and so the gap, were made self-consistent with spin–orbit coupling, with no atom moved.", "The crystal has an inversion, which with time reversal keeps every level twofold, so no band's spins are split.", "Coordinates of k are in the reciprocal axes of the conventional cell.", "The remaining notes are on the crystal's structure and ground state.", "Without spin–orbit coupling, the gap in r²SCAN of a compound of Pb, Bi or Po can be far wider than the real one, as it is in PbTe and Bi₂Te₃.", "With spin–orbit coupling a gap in r²SCAN is usually too narrow, so it needn't be nearer the real one than the gap without."], "values": {"r²SCAN_gap_without_the_coupling_eV": 3.51, "r²SCAN_gap_with_the_coupling_eV": 2.55, "valence_top_at": "zone-boundary point k = (1, 0, 0)", "conduction_bottom_at": "near k = (0, 0.33, 0)", "valence_spin_splitting_meV": 0, "valence_spin_splitting_coefficient_α_eV_Å": 0, "conduction_spin_splitting_meV": 0, "conduction_spin_splitting_coefficient_α_eV_Å": 0}, "structure": {"cell": {"a": 15.435, "b": 4.255, "c": 9.779, "beta": 114.74}, "sites": [["Rb", "4i", 0.1674, 0, 0.1211], ["Bi", "4i", 0.4792, 0, 0.2819], ["I", "4i", 0.145, 0, 0.5655], ["F", "4i", 0.0295, 0, 0.8066], ["F", "4i", 0.3499, 0, 0.0874], ["F", "4i", 0.4297, 0, 0.8258]], "relaxed_in": "r²SCAN", "starting_structure": "a calculated one from the Alexandria database"}, "ground_state": {"method": "r²SCAN", "program": "dft", "energy_above_hull_meV_per_atom": 25, "magnetic_order": "none"}, "notes_on_the_results": {"notes": ["Without the coupling, neither edge is a threefold level that lies clear of the other bands, so no split-off energy is given."]}, "run_times": {"this_property": ["r²SCAN+SOC single point with band energies (12 atoms, 36 k-points, with a search for the band edges over many further k-points): 28 s on 16 vCPUs (Intel Xeon)."]}}